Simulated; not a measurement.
{"formula": "La2PdO4", "space_group": "P4/ncc", "property": "lattice thermal conductivity", "of": {"temperature_K": 600}, "method": {"name": "the phonons' Boltzmann equation with three-phonon, four-phonon and isotope scattering, and wave-like tunnelling between branches, on forces from r²SCAN", "program": "The DFT code, phono3py 4.13 and FourPhonon 1.3, with our own scripts for the force constants", "known_error": "In our test of r²SCAN near 300 K on 44 crystals that are bonded in three dimensions, it lay typically 13% above single crystals' measured values and 50% above polycrystals', and one in ten was off by a factor of 2."}, "notes": ["The crystal is taken as perfectly ordered, and any mixing of its elements on one kind of site, as in a solid solution, would usually lower the conductivity, and greatly if their masses differ widely.", "The conductivity is a mean over directions, for the perfect lattice as it is at 0 K, whether or not that survives to this temperature.", "The force constants were fitted to the forces in 50 randomly displaced supercells, with Born charges found by perturbation theory with r²SCAN.", "The strongest bonds set the cubic forces' share, which says little of a loosely held atom.", "The carriers' medians are weighted by the heat that each mode carries, and that of the free path needn't be the product of the other two. These medians follow whichever modes still carry the heat, so more scattering can raise them.", "Branches are counted from the lowest at each wavevector.", "The phonons' mesh has 175 wavevectors, and a listed mode's share of the heat is that of all its equivalent wavevectors together. The modes nearest Γ also stand for the longer waves that the mesh misses, so their shares, and those of the lowest frequencies, depend on the mesh.", "Tunnelling between branches is in the conductivity, and is left out of the shares of the heat and of the medians.", "Wavevectors q are in the reciprocal axes of the conventional cell.", "The remaining notes are on the crystal's structure and ground state.", "In our tests on compounds of Rh, Ir, Pd, Pt or Au with oxygen or a halogen, the gap in r²SCAN was typically 30 to 50% narrower than HSE06's, which may itself be too wide."], "caution": "The crystal's structure or ground state is in some doubt; see the notes after the results.", "structure": {"origin_choice": 2, "cell": {"a": 8.177, "c": 6.742}, "sites": [["La", "8f", 0.0708, 0.9292, 0.25], ["Pd", "4c", 0.25, 0.25, 0.062], ["O", "16g", 0.0091, 0.1796, 0.0735]], "relaxed_in": "r²SCAN", "starting_structure": "a calculated one from the Open Quantum Materials Database"}, "values": {"conductivity_W_per_m_K": 3.6, "isotopically_pure_conductivity_W_per_m_K": 3.7, "conductivity_in_100_nm_grains_W_per_m_K": 2.6, "conductivity_by_axis_within_one_100_nm_grain_W_per_m_K": {"a": 2.6, "b": 2.6, "c": 2.7}, "frequency_below_which_heat_is_carried_in_100_nm_grains_cm-1": {"50%": 58, "90%": 173}, "percent_of_heat_by_the_lowest_three_branches_in_100_nm_grains": 56, "lattice_thermal_diffusivity_mm2_per_s": 1.5, "isochoric_heat_capacity_MJ_per_m3_K": 2.45, "heat_carriers": {"median_free_path_nm": 32, "median_speed_km_per_s": 2.4, "median_lifetime_ps": 13, "percent_of_heat_capacity_that_carries_half_the_heat": 0.73}, "frequency_below_which_heat_is_carried_cm-1": {"50%": 47, "90%": 131}, "percent_of_heat_by_frequency_cm-1": {"0 to 50": 53, "50 to 100": 32, "100 to 150": 7, "150 to 200": 3, "200 to 250": 0, "250 to 300": 1, "over 300": 4}, "percent_of_heat_by_branch": {"1": 22, "2": 28, "3": 18, "4": 4, "5": 1, "6": 2, "7 to 84": 25}, "modes_that_carry_the_most_heat": [{"branch": 2, "at": "q = (1/5, 0, 0)", "equivalent_wavevectors": 4, "frequency_cm-1": 24, "speed_km_per_s": 2.8, "lifetime_ps": 75, "percent_of_heat": 7.7}, {"branch": 3, "at": "q = (1/5, 0, 0)", "equivalent_wavevectors": 4, "frequency_cm-1": 38, "speed_km_per_s": 4.4, "lifetime_ps": 22, "percent_of_heat": 5.5}, {"branch": 2, "at": "q = (1/5, 0, 1/7)", "equivalent_wavevectors": 8, "frequency_cm-1": 29, "speed_km_per_s": 2.6, "lifetime_ps": 38, "percent_of_heat": 5.3}, {"branch": 1, "at": "q = (1/5, 0, 1/7)", "equivalent_wavevectors": 8, "frequency_cm-1": 29, "speed_km_per_s": 2.6, "lifetime_ps": 29, "percent_of_heat": 4.2}, {"branch": 3, "at": "q = (0, 0, 1/7)", "equivalent_wavevectors": 2, "frequency_cm-1": 40, "speed_km_per_s": 5.3, "lifetime_ps": 25, "percent_of_heat": 3.8}, {"branch": 3, "at": "q = (1/5, 0, 1/7)", "equivalent_wavevectors": 8, "frequency_cm-1": 51, "speed_km_per_s": 4.1, "lifetime_ps": 10, "percent_of_heat": 3.6}, {"branch": 3, "at": "q = (1/5, 1/5, 0)", "equivalent_wavevectors": 4, "frequency_cm-1": 58, "speed_km_per_s": 4.6, "lifetime_ps": 14, "percent_of_heat": 3.1}, {"branch": 2, "at": "q = (1/5, 1/5, 1/7)", "equivalent_wavevectors": 8, "frequency_cm-1": 38, "speed_km_per_s": 2.6, "lifetime_ps": 23, "percent_of_heat": 3.0}], "heat_capacity_weighted_anharmonic_linewidth_percent_of_frequency": 3.2, "cubic_forces_at_classical_thermal_displacements_percent_of_harmonic": 25, "four_phonon_percent_of_heat_carrying_phonons_scattering": 7, "tunnelling_percent_of_conductivity": 13}, "ground_state": {"method": "r²SCAN", "program": "dft", "energy_above_hull_meV_per_atom": 38, "magnetic_order": "none"}, "notes_on_the_results": {"notes": ["The conductivity is the same in every direction, to within 0.1%.", "The conductivity would be 7% higher without four-phonon scattering, and unchanged in the relaxation-time approximation.", "Our own correction for the longest sound waves, which phono3py's mesh samples poorly, gives 15% of the conductivity.", "The grains' walls are taken to scatter every phonon. The conductivity in grains includes 0.48 W/(m K) of tunnelling, which was calculated again with the walls' scattering added to the modes' widths. The values by axis within one grain include tunnelling.", "Tunnelling isn't calculated again for the mean values without four-phonon scattering and with one isotope of each element, but is held at 0.48 W/(m K).", "By the fitted force constants, the lowest optical mode at Γ is 63 cm⁻¹, moving the atoms mostly along c, with 76% of its kinetic energy on La and 17% on O; and the lowest mode of the waves that double the cell, at M, is 44 cm⁻¹, moving the atoms mostly perpendicular to c, with 42% of its kinetic energy on Pd, 35% on La and 23% on O. A mode can be low because its atoms are heavy, so these shares needn't show which atom is held most loosely.", "A separate calculation of its harmonic spectrum, by frozen waves, found no imaginary mode at its own wavevectors.", "The remaining notes are on the crystal's structure and ground state.", "Another structure of this formula, one from Alexandria in space group Cmce, lies 13 meV per atom below the crystal."]}, "run_times": {"this_property": ["Drawing of randomly displaced supercells: 3 s on 4 vCPUs (AMD EPYC).", "r²SCAN single point, 54 runs: from 18 s (112 atoms, 3 k-points) to 2.1 min (140 atoms, 2×2×2 k-mesh) on 16 vCPUs, summing to 48 min.", "r²SCAN DFPT permittivity and Born charges with their ground state (28 atoms, 36 k-points, further k-points of its own for the field's response): 78 s on 16 vCPUs (Intel Xeon).", "phono3py and FourPhonon, phonon Boltzmann transport with three-phonon scattering and randomly sampled four-phonon processes, after a fit of force constants to given forces (28 atoms, 175 three-phonon q-points): 2.7 min on 16 vCPUs (Intel Xeon).", "Together these used 14 vCPU-hours."]}}